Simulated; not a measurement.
{"formula": "CaTiIr2Ge", "space_group": "I-4m2", "property": "plasma frequency and Fermi velocity", "method": {"name": "r²SCAN", "program": "The DFT code and BoltzTraP2 26.3.1", "known_error": "In our tests on 28 metals, its plasma frequencies missed the measured ones by 13% in the median and were mostly too high, most of all in the magnets Fe and FeSn, at 1.7 and 2.6 times the measured."}, "notes": ["BoltzTraP2 interpolated the bands from 187 irreducible k-points. The sums over the Fermi surface are at 300 K, without spin–orbit coupling. The plasma frequency is Drude's, unscreened. All electrons are taken to have one mean free path λ, which isn't calculated. Correlations that make electrons heavier are left out."], "structure": {"cell": {"a": 4.053, "c": 11.252}, "sites": [["Ca", "2a", 0, 0, 0], ["Ti", "2c", 0, 0.5, 0.25], ["Ir", "4e", 0, 0, 0.3851], ["Ge", "2d", 0, 0.5, 0.75]], "relaxed_in": "r²SCAN", "starting_structure": "a calculated one from the Open Quantum Materials Database"}, "values": {"plasma_frequency_eV": 3.53, "rms_fermi_velocity_1e5_m_per_s": 3.64, "resistivity_times_mean_free_path_1e-16_ohm_m2": 15.3, "lowest_plasma_frequency_eV": 3.5, "highest_plasma_frequency_eV": 3.57, "resistivity_times_mean_free_path_along_best_axis_1e-16_ohm_m2": 15.2, "resistivity_times_mean_free_path_along_worst_axis_1e-16_ohm_m2": 15.6}, "ground_state": {"method": "r²SCAN", "program": "dft", "energy_above_hull_meV_per_atom": 85, "magnetic_order": "none"}, "notes_on_the_results": {"notes": ["The plasma frequency is 3.50 eV in the ab plane and 3.57 along c, with a root mean square of 3.53. On their own k-mesh, these sums have 0.66 states per eV and atom at the Fermi level.", "The resistivity times λ is 15.2 × 10⁻¹⁶ Ω m² in the ab plane and 15.6 along c, with a harmonic mean of 15.3."]}, "run_times": {"this_property": ["r²SCAN single point with band energies, 3 runs (5 atoms, 512 k-points): from 17 s (bands at 87 k-points) to 34 s (bands at 320 k-points) on 4 vCPUs (AMD EPYC), summing to 74 s.", "BoltzTraP2, band interpolation and Boltzmann transport, 2 runs (5 atoms, 4 bands): 5 s (187 irreducible k-points) and 6 s (87 irreducible k-points) on 4 vCPUs (AMD EPYC).", "Together these used 5.7 vCPU-minutes."]}}